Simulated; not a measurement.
{"material": "amorphous SiO₂/largely crystalline HfO₂ with an oxide layer of 50% Sn and 50% Te", "family": "dipole layers between amorphous silica and largely crystalline hafnia", "design": {"dopant": "Sn", "codopant": "Te", "share": 50}, "added_cations_1e14_per_cm2": {"Sn": 3.63, "Te": 3.63}, "method": "Learned potentials made this structure. NEP89 quenched the two films, and PET-MAD relaxed them, and then, with every mass set to 25 u, melted the middle of the stack at 5000 K, held it at 3200 K for 4.5 ps, cooled it to 1400 K in 9 ps and then to 100 K, and relaxed it. r²SCAN at 500 eV (PAW, Γ point, dipole correction) then relaxed it for up to 12 steps, towards 0.12 eV/Å. Atoms tagged 0 stayed where the potentials put them, and those tagged 2 moved as one body. The undoped stacks' and crystalline oxides' values were calculated beforehand in the DFT code, with the same PAW files. A threshold shift is the vacuum step of a blank, which is the same stack with a layer of HfO₂, less this stack's.", "check_against_measurements": "This method missed its check: for six elements, differences between mean shifts were 0.32 V off, where 0.25 was allowed and predicting no change gives 0.44. That supports a large change's direction, and not its size. The other quantities are unchecked. No measured shift was compared for Sn. No measured shift was compared for Te.", "limits": "There is no silicon channel, gate metal or fixed charge, and the layer was put at the interface by hand. The potentials have no explicit long-range electrostatics. PET-MAD's energies favour large dipoles more than r²SCAN's do, so it probably exaggerates differences between layers. The slab's free faces can set its gap. The melt's height is fixed by an assumed volume for each oxide, which the added thickness mostly repeats.", "note": "This is one small glass. Its step scatters from glass to glass by 0.6 to 1.2 V, depending on the layer, so only the mean of many is a prediction. A state's shares are as the DFT code divides it among the atoms, and another division would give other shares.", "zero_of_the_shifts": "The blank only adds HfO₂ to HfO₂, which should shift nothing, yet its vacuum step lies 0.26 ± 0.05 V from that of the stack with no layer, for an unknown cause. So the zero of these shifts is unsure by about that much, and those from the blank were mostly more negative than the measured ones.", "threshold_shift_of_all_cells_V": {"mean": -0.39, "standard_error": 0.078, "cells": 126, "mean_from_the_stack_with_no_layer": -0.134}, "r2SCAN": {"vacuum_step_hafnia_less_silica_eV": -0.791, "slab_gap_eV": 3.182, "highest_filled_state_shares": {"O": 0.95, "Si": 0.0, "Hf": 0.05, "Te": 0.0, "Sn": 0.0}, "lowest_empty_state_shares": {"O": 0.5, "Si": 0.01, "Hf": 0.02, "Te": 0.31, "Sn": 0.17}, "threshold_shift_V": -1.105, "largest_force_left_eV_per_angstrom": 0.095, "dopants": {"Sn": {"effective_coordination_number": 5.46, "oxygen_bond_angstrom": 2.066, "share_of_its_oxygens_on_Si": 0.16, "share_of_its_oxygens_on_Hf": 0.47}, "Te": {"effective_coordination_number": 3.13, "oxygen_bond_angstrom": 1.913, "share_of_its_oxygens_on_Si": 0.07, "share_of_its_oxygens_on_Hf": 0.43}}, "Si_O_Si_bridges": 46, "oxygens_on_one_Si": 4, "O_O_bonds": 0}, "structure_from_the_learned_potentials": {"cell_angstrom": [10.5, 10.5, 30.0], "elements": "O O O O Si Si O Si Si Si Si O O Si O O O O Si O O O Si O O O Si Si O Si Si Si Si O O O O Si O O O Si O Si O O O O Si O O O O O O Si Si O Si O O O O O Si O O O O Si O O Hf O O O O O O O O O O O O O O Hf O Hf O Hf O O Hf O O O O O Hf Hf O Hf O O O O O Hf O Hf Hf Hf O Hf O Hf O Hf O O O O O O Hf Hf Hf O Hf O O O Hf Hf Hf O O O O Hf Hf O Te Te Te O O O Sn O O O O Sn Sn Sn O O Te O O O O O O O", "tags": "111001101011111101001001001001000101011101111011100000110100111010100101112111121122211222112212121121212222222112221212121211122212112121121112111111111111111111111111", "positions_angstrom": [[2.151, 3.511, 10.968], [10.018, 7.737, 12.649], [0.724, 5.582, 13.629], [1.158, 9.436, 7.486], [10.282, 9.322, 8.292], [5.328, 5.391, 12.829], [3.69, 1.562, 12.349], [3.871, 9.848, 6.8], [0.621, 3.96, 13.718], [7.702, 5.45, 6.751], [3.518, 0.34, 9.61], [3.98, 7.385, 10.887], [0.997, 5.977, 11.067], [9.966, 9.255, 13.282], [2.082, 3.263, 13.494], [10.088, 3.505, 12.56], [6.388, 6.367, 6.552], [0.46, 10.189, 12.362], [8.786, 3.986, 9.144], [4.925, 8.612, 6.63], [10.347, 4.327, 9.49], [4.45, 1.598, 9.121], [5.206, 7.167, 7.313], [10.044, 1.525, 10.811], [5.641, 7.363, 8.878], [8.546, 9.056, 5.712], [3.649, 7.76, 12.443], [4.771, 2.083, 7.608], [7.656, 3.997, 6.017], [1.291, 4.665, 10.143], [1.164, 9.407, 5.874], [3.706, 4.853, 8.208], [9.131, 0.048, 6.115], [4.725, 5.04, 9.465], [3.899, 6.18, 7.272], [8.242, 3.428, 10.586], [9.299, 10.493, 7.744], [9.106, 2.554, 11.683], [6.083, 0.334, 12.62], [6.32, 5.024, 14.014], [9.624, 7.906, 7.831], [0.527, 0.238, 10.822], [2.064, 7.696, 12.724], [7.409, 0.583, 13.511], [4.451, 10.167, 10.714], [0.422, 7.996, 5.466], [2.02, 0.606, 10.238], [6.049, 5.963, 11.441], [5.147, 6.462, 10.164], [3.931, 3.467, 7.376], [6.352, 2.299, 7.476], [4.395, 0.877, 6.565], [0.125, 0.099, 5.408], [2.744, 9.601, 5.615], [4.989, 3.034, 15.97], [3.11, 3.109, 12.253], [9.46, 7.758, 6.196], [8.426, 9.787, 13.326], [7.792, 2.586, 6.822], [8.871, 6.288, 5.976], [8.45, 7.673, 19.108], [8.159, 1.811, 12.746], [4.383, 6.635, 13.331], [8.246, 1.367, 5.833], [4.562, 0.171, 12.229], [8.867, 2.793, 8.034], [4.35, 4.136, 12.405], [2.251, 5.004, 8.907], [7.91, 5.144, 8.357], [0.791, 6.724, 12.486], [3.472, 9.816, 8.388], [10.476, 9.528, 9.875], [2.106, 2.728, 19.109], [0.792, 7.728, 18.903], [1.497, 9.501, 24.589], [7.624, 5.958, 17.001], [0.777, 4.318, 18.915], [2.858, 0.775, 19.054], [5.79, 6.08, 20.774], [6.739, 6.003, 24.592], [3.216, 9.439, 20.86], [2.481, 2.92, 17.113], [1.811, 7.751, 22.772], [9.554, 9.506, 24.539], [9.551, 6.01, 24.546], [3.32, 4.372, 19.123], [5.713, 9.598, 20.319], [5.592, 0.753, 24.16], [4.341, 4.26, 22.579], [8.183, 6.006, 23.07], [8.527, 8.918, 16.89], [4.596, 7.779, 20.448], [4.341, 0.753, 22.574], [7.067, 4.255, 22.776], [7.295, 5.918, 19.322], [7.066, 0.754, 22.776], [3.204, 6.201, 20.85], [4.297, 6.013, 24.537], [8.488, 5.94, 20.969], [0.448, 2.278, 20.296], [5.595, 4.255, 24.164], [4.468, 0.834, 20.369], [7.065, 7.755, 22.778], [4.703, 4.302, 20.529], [1.814, 0.753, 22.772], [9.594, 0.755, 22.586], [9.553, 2.504, 24.541], [6.74, 9.505, 24.592], [1.812, 4.257, 22.766], [2.929, 9.502, 23.056], [4.298, 9.506, 24.529], [9.662, 0.646, 20.403], [1.862, 9.477, 19.18], [0.349, 0.753, 24.167], [9.593, 4.257, 22.587], [5.591, 7.754, 24.164], [8.332, 3.945, 15.214], [0.349, 4.254, 24.167], [2.223, 5.793, 17.124], [0.347, 7.752, 24.17], [6.298, 7.804, 15.488], [1.496, 6.0, 24.59], [8.431, 9.465, 20.898], [1.496, 2.507, 24.583], [4.858, 5.609, 16.621], [3.218, 2.546, 20.899], [7.127, 2.581, 19.282], [2.932, 6.005, 23.058], [8.181, 9.505, 23.068], [4.299, 2.506, 24.528], [9.922, 4.176, 20.467], [6.74, 2.504, 24.588], [3.436, 7.93, 18.679], [5.853, 9.683, 17.402], [8.184, 2.504, 23.066], [9.911, 7.731, 20.511], [2.93, 2.506, 23.054], [5.743, 2.493, 20.806], [8.484, 2.452, 20.922], [9.594, 7.752, 22.586], [0.481, 5.978, 20.717], [1.924, 6.006, 19.158], [7.224, 9.334, 18.995], [4.341, 7.753, 22.576], [3.146, 4.439, 16.169], [8.067, 7.389, 15.77], [9.409, 3.037, 16.467], [6.035, 4.321, 18.96], [0.516, 9.535, 20.734], [3.527, 8.16, 15.632], [10.185, 10.093, 16.624], [3.997, 9.3, 12.978], [6.95, 0.807, 15.02], [5.432, 1.47, 18.598], [0.072, 0.078, 18.532], [6.466, 4.369, 15.93], [4.87, 7.77, 17.038], [5.712, 1.137, 16.589], [0.36, 3.587, 15.253], [10.493, 9.186, 14.818], [2.712, 9.788, 15.199], [8.074, 0.694, 18.989], [4.039, 0.504, 15.621], [1.706, 9.765, 16.873], [9.606, 1.268, 15.757], [7.317, 2.612, 17.128], [5.966, 7.487, 18.721], [8.526, 4.218, 19.039]]}, "structure_after_r2SCAN": {"cell_angstrom": [10.5, 10.5, 30.0], "elements": "O O O O Si Si O Si Si Si Si O O Si O O O O Si O O O Si O O O Si Si O Si Si Si Si O O O O Si O O O Si O Si O O O O Si O O O O O O Si Si O Si O O O O O Si O O O O Si O O Hf O O O O O O O O O O O O O O Hf O Hf O Hf O O Hf O O O O O Hf Hf O Hf O O O O O Hf O Hf Hf Hf O Hf O Hf O Hf O O O O O O Hf Hf Hf O Hf O O O Hf Hf Hf O O O O Hf Hf O Te Te Te O O O Sn O O O O Sn Sn Sn O O Te O O O O O O O", "tags": "111001101011111101001001001001000101011101111011100000110100111010100101112111121122211222112212121121212222222112221212121211122212112121121112111111111111111111111111", "positions_angstrom": [[2.2, 3.477, 10.917], [10.08, 7.727, 12.598], [0.773, 5.58, 13.634], [1.158, 9.436, 7.486], [10.282, 9.322, 8.292], [5.397, 5.367, 12.779], [3.756, 1.544, 12.302], [3.871, 9.848, 6.8], [0.683, 3.953, 13.671], [7.702, 5.45, 6.751], [3.538, 0.334, 9.607], [3.994, 7.346, 10.875], [1.052, 5.944, 11.079], [10.03, 9.246, 13.224], [2.14, 3.263, 13.424], [10.148, 3.529, 12.502], [6.388, 6.367, 6.552], [0.521, 10.197, 12.331], [8.786, 3.986, 9.144], [4.925, 8.612, 6.63], [10.352, 4.322, 9.494], [4.45, 1.598, 9.121], [5.206, 7.167, 7.313], [10.09, 1.541, 10.775], [5.641, 7.363, 8.878], [8.546, 9.056, 5.712], [3.71, 7.731, 12.434], [4.771, 2.083, 7.608], [7.656, 3.997, 6.017], [1.306, 4.638, 10.141], [1.164, 9.407, 5.874], [3.706, 4.853, 8.208], [9.131, 0.048, 6.115], [4.743, 5.026, 9.448], [3.899, 6.18, 7.272], [8.249, 3.423, 10.582], [9.299, 10.493, 7.744], [9.158, 2.562, 11.654], [6.163, 0.328, 12.541], [6.411, 4.993, 13.937], [9.624, 7.906, 7.831], [0.558, 0.245, 10.796], [2.127, 7.679, 12.733], [7.482, 0.564, 13.448], [4.5, 10.142, 10.673], [0.422, 7.996, 5.466], [2.05, 0.602, 10.232], [6.104, 5.959, 11.396], [5.168, 6.446, 10.148], [3.931, 3.467, 7.376], [6.352, 2.299, 7.476], [4.395, 0.877, 6.565], [0.125, 0.099, 5.408], [2.744, 9.601, 5.615], [5.105, 3.046, 15.872], [3.174, 3.092, 12.195], [9.46, 7.758, 6.196], [8.49, 9.767, 13.257], [7.792, 2.586, 6.822], [8.871, 6.288, 5.976], [8.594, 7.686, 18.992], [8.238, 1.806, 12.723], [4.452, 6.601, 13.307], [8.246, 1.367, 5.833], [4.636, 0.155, 12.179], [8.867, 2.793, 8.034], [4.412, 4.122, 12.341], [2.251, 5.004, 8.907], [7.91, 5.144, 8.357], [0.851, 6.712, 12.483], [3.472, 9.816, 8.388], [10.486, 9.532, 9.871], [2.254, 2.736, 18.986], [0.94, 7.741, 18.783], [1.666, 9.512, 24.457], [7.726, 5.982, 16.887], [0.93, 4.324, 18.803], [2.995, 0.78, 18.933], [5.949, 6.091, 20.646], [6.909, 6.014, 24.46], [3.368, 9.443, 20.731], [2.634, 2.945, 16.988], [1.981, 7.762, 22.641], [9.724, 9.517, 24.408], [9.721, 6.021, 24.415], [3.472, 4.384, 18.985], [5.86, 9.606, 20.193], [5.762, 0.764, 24.029], [4.511, 4.271, 22.447], [8.353, 6.017, 22.938], [8.624, 8.904, 16.776], [4.747, 7.785, 20.324], [4.511, 0.764, 22.442], [7.237, 4.266, 22.644], [7.442, 5.932, 19.199], [7.236, 0.765, 22.644], [3.364, 6.209, 20.716], [4.467, 6.024, 24.406], [8.652, 5.943, 20.832], [0.594, 2.281, 20.16], [5.765, 4.266, 24.032], [4.61, 0.838, 20.25], [7.235, 7.766, 22.647], [4.852, 4.312, 20.395], [1.984, 0.764, 22.64], [9.763, 0.766, 22.454], [9.723, 2.515, 24.409], [6.91, 9.516, 24.46], [1.982, 4.268, 22.635], [3.099, 9.513, 22.924], [4.468, 9.517, 24.397], [9.808, 0.662, 20.28], [2.008, 9.484, 19.06], [0.519, 0.764, 24.035], [9.762, 4.268, 22.455], [5.761, 7.765, 24.033], [8.458, 3.965, 15.152], [0.519, 4.265, 24.036], [2.339, 5.793, 16.993], [0.516, 7.763, 24.039], [6.424, 7.804, 15.366], [1.665, 6.01, 24.458], [8.585, 9.478, 20.761], [1.666, 2.518, 24.452], [4.976, 5.617, 16.515], [3.374, 2.566, 20.759], [7.27, 2.59, 19.17], [3.102, 6.016, 22.927], [8.351, 9.516, 22.936], [4.468, 2.516, 24.396], [10.068, 4.191, 20.338], [6.91, 2.515, 24.456], [3.582, 7.939, 18.552], [5.958, 9.685, 17.279], [8.353, 2.515, 22.935], [10.067, 7.746, 20.384], [3.1, 2.517, 22.922], [5.9, 2.502, 20.688], [8.638, 2.466, 20.791], [9.764, 7.762, 22.454], [0.64, 5.993, 20.587], [2.068, 6.01, 19.038], [7.366, 9.347, 18.881], [4.511, 7.764, 22.444], [3.273, 4.463, 16.048], [8.184, 7.383, 15.651], [9.497, 2.999, 16.386], [6.182, 4.33, 18.828], [0.672, 9.555, 20.612], [3.626, 8.18, 15.542], [10.274, 10.091, 16.534], [4.089, 9.275, 12.931], [7.023, 0.782, 14.951], [5.55, 1.488, 18.486], [0.188, 0.076, 18.416], [6.587, 4.368, 15.858], [5.003, 7.785, 16.916], [5.785, 1.139, 16.492], [0.447, 3.533, 15.193], [10.568, 9.162, 14.754], [2.799, 9.792, 15.114], [8.211, 0.707, 18.855], [4.105, 0.52, 15.526], [1.809, 9.779, 16.768], [9.686, 1.245, 15.64], [7.43, 2.604, 17.015], [6.112, 7.5, 18.593], [8.674, 4.228, 18.904]]}, "run_times": ["melt and quench of 2 cells with the learned potential PET-MAD, 64 runs (168 atoms): 2,907 to 5,144 s each on 4 vCPUs (AMD EPYC).", "r²SCAN relaxation, 128 runs (168 atoms): 144 to 926 s each on 16 vCPUs (AMD EPYC, Intel Xeon).", "HSE06 single point, 4 runs (168 atoms): 432 to 620 s each on 16 vCPUs (AMD EPYC)."]}